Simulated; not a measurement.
{"formula": "Al2GeO4(OH)2", "space_group": "C2/c", "property": "lattice thermal conductivity", "of": {"temperature_K": 300}, "method": {"name": "the phonons' Boltzmann equation with three-phonon, four-phonon and isotope scattering, and wave-like tunnelling between branches, on forces from r²SCAN", "program": "The DFT code, phono3py 4.13 and FourPhonon 1.3, with our own scripts for the force constants", "known_error": "In our tests near 300 K, some in PBEsol, crystals that were too anharmonic for this method or had imaginary modes came out at 0.3 to 4 times the measured value."}, "notes": ["The crystal is taken as perfectly ordered, and any mixing of its elements on one kind of site, as in a solid solution, would usually lower the conductivity, and greatly if their masses differ widely.", "An element's sites are numbered in the order in which the structure lists them.", "Wavevectors q are in the reciprocal axes of the conventional cell.", "The remaining notes are on the crystal's structure and ground state.", "The gap in r²SCAN is typically 20 to 30% too narrow, by our tests."], "caution": "Some of these results are doubtful; see the notes after them.", "values": {"conductivity_W_per_m_K": null}, "structure": {"cell": {"a": 5.324, "b": 8.405, "c": 8.954, "beta": 102.29}, "sites": [["Al", "8f", 0.0774, 0.134, 0.4139], ["Ge", "4e", 0, 0.778, 0.25], ["O", "8f", 0.0701, 0.0921, 0.91], ["O", "8f", 0.0955, 0.3492, 0.4594], ["O", "8f", 0.2284, 0.1552, 0.2376], ["H", "8f", 0.0664, 0.4039, 0.0505]], "relaxed_in": "r²SCAN", "starting_structure": "a calculated one from the Materials Project"}, "ground_state": {"method": "r²SCAN", "program": "dft", "energy_above_hull_meV_per_atom": 7, "magnetic_order": "none"}, "notes_on_the_results": {"notes": ["The conductivity isn't settled, since the calculation gives its phonons a mean width of 38.8% of their frequencies, counting none as over 100%, which is too wide for the method, whose limit is 8%. That width may be the method's error, since the crystal has stiff bonds, with phonons up to 3732 cm⁻¹, and where such bonds swing, as in a molecular ion, this method can overstate four-phonon scattering. Without four-phonon scattering, whose calculated rates are unsure once they are so high, the mean width would be 2.4%. The fitted force constants give no imaginary phonon.", "The solution itself came to 3.13 W/(m K), as a mean over directions. That and the figures below may be far off, and count as no values. In our tests, crystals that were too anharmonic mostly came out at 0.4 to 0.9 times their measured conductivities, but CuI at 4 times. The force constants were fitted to the forces in 70 randomly displaced supercells, with Born charges found by perturbation theory with r²SCAN.", "By direction, the solution came to 2.96 W/(m K) along a, 3.79 along b and 2.63 along c.", "The heat capacity is 2.82 MJ/(m³ K). In displacements as large as classical thermal motion's, the cubic forces are 15% of the harmonic ones. The strongest bonds set that figure, which says little of a loosely held atom. Over all the modes, most of which carry little heat, the phonons' widths are on average 38.8% of their frequencies, and would be 2.4% without four-phonon scattering. Four-phonon collisions make 70% of the scattering of those that carry the heat.", "Half of the heat is carried by phonons below 75 cm⁻¹, and nine tenths below 149, in a spectrum that reaches 3732 and whose widest gap runs from 1133 to 3679. Half is carried by free paths of over 20 nm, in modes that hold 0.40% of the heat capacity. Half is carried by phonons that are faster than 4.5 km/s, and half by those that live longer than 4.2 ps. These medians follow whichever modes still carry the heat, so more scattering can raise them.", "By frequency, 11% of the heat is carried below 40 cm⁻¹, and from there, in steps of 20 cm⁻¹, the shares are 29, 15, 15, 12, 5, 5 and 3%, with 5% above 180. By branch, counted from the lowest at each wavevector, the first 6 carry 30, 41, 18, 3, 3 and 1%, and the other 60 together 4%.", "These are the 8 modes with the largest shares of the heat on this mesh of 350 wavevectors, each with its number of equivalent wavevectors, its frequency, speed and lifetime, and their joint share: branch 2 at q = (0, 1/5, 0), ×2, 41 cm⁻¹, 5.0 km/s, 38 ps, 8.8%; branch 2 at q = (0, 1/5, 1/5), ×4, 53 cm⁻¹, 4.8 km/s, 14 ps, 5.0%; branch 1 at q = (0, 1/5, 0), ×2, 35 cm⁻¹, 4.5 km/s, 24 ps, 4.5%; branch 2 at q = (0, 0, 1/5), ×2, 36 cm⁻¹, 4.7 km/s, 18 ps, 3.4%; branch 3 at q = (0, 0, 1/5), ×2, 60 cm⁻¹, 7.4 km/s, 7.2 ps, 3.3%; branch 3 at q = (0, 1/5, 0), ×2, 58 cm⁻¹, 7.2 km/s, 6.7 ps, 3.2%; branch 2 at q = (1/7, 0, 0), ×2, 46 cm⁻¹, 5.0 km/s, 11 ps, 2.9%; branch 1 at q = (0, 1/5, 1/5), ×4, 48 cm⁻¹, 5.1 km/s, 6.2 ps, 2.5%. The modes nearest Γ also stand for the longer waves that the mesh misses, so their shares, and those of the lowest frequencies, depend on the mesh. The four-phonon rates are sampled at random, so the lifetime and share of a mode that is scattered mostly that way can be far off.", "It would be the same with one isotope of each element, and the same by relaxation times, which treat every collision as resisting the flow. Tunnelling between modes gives 26% of it, or 0.82 W/(m K), which is left out of the shares of the heat above. Our own correction for the longest sound waves, which phono3py's mesh samples poorly, gives 15% of the conductivity. In grains of 100 nm, whose walls scatter every phonon, it is 2.52 W/(m K), or 81% as much. That includes 0.82 W/(m K) of tunnelling, which was calculated again with the walls' scattering added to the modes' widths. Of the heat in those grains, tunnelling aside, half is carried below 82 cm⁻¹ and nine tenths below 159, and the lowest three branches carry 87%. With tunnelling, the conductivity within such a grain is 2.58 W/(m K) along a, 2.78 along b and 2.18 along c. Tunnelling isn't calculated again for the mean value with one isotope of each element, but is held at 0.82 W/(m K). No value is given without four-phonon scattering, since it came out over three times as high or unphysical, as can happen where a mode has almost no three-phonon decay on the mesh.", "By the fitted force constants, the lowest optical mode at Γ is 143 cm⁻¹, moving the atoms mostly along a, with 51% of its kinetic energy on Ge, 32% on O (17% on O3) and 15% on Al; and the lowest mode of the waves that double the cell, at q = (0, 0, 1/2), is 73 cm⁻¹, with 46% of its kinetic energy on O (17% on O2 and 15% on O1), 31% on Ge and 22% on Al. A mode can be low because its atoms are heavy, so these shares needn't show which atom is held most loosely.", "At 300 K its phonons are strongly damped. Heat then also shifts their frequencies, which is left out, and can change the value by a third or more. The widths and the four-phonon share may be too high, and the conductivity too low, since the crystal has stiff bonds, with phonons up to 3732 cm⁻¹, and where such bonds swing, as in a molecular ion, this method can overstate four-phonon scattering. Hydrogen's zero-point motion is large, and its effect on the force constants is left out. In our test, r²SCAN gave LiH 1.5 times its measured conductivity, and NaH 3 times a pressed pellet's.", "A separate calculation of its harmonic spectrum, by frozen waves, found no imaginary mode at its own wavevectors."]}, "run_times": {"this_property": ["Drawing of randomly displaced supercells: 3 s on 4 vCPUs (Intel Xeon).", "r²SCAN single point, 66 runs: from 9 s (66 atoms, 6 k-points) to 91 s (88 atoms, 6 k-points) on 4 vCPUs, summing to 32 min.", "r²SCAN single point, 8 runs: from 5 s (110 atoms, 4 k-points) to 49 s (110 atoms, 2×2×2 k-mesh) on 16 vCPUs, summing to 1.9 min.", "r²SCAN DFPT permittivity and Born charges with their ground state (22 atoms, 48 k-points, further k-points of its own for the field's response): 17 s on 16 vCPUs (AMD EPYC).", "phono3py and FourPhonon, phonon Boltzmann transport with three-phonon scattering and randomly sampled four-phonon processes, after a fit of force constants to given forces (22 atoms, 350 three-phonon q-points): 12 min on 16 vCPUs (AMD EPYC).", "Together these used 5.8 vCPU-hours."]}}